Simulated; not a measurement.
{"material": "amorphous ZrO₂", "defect": "Cu in place of Zr", "method": "These results are calculated by density functional theory, in the hybrid HSE06 unless a key names another functional. The film is modelled by 6 periodic cells, with no surface, which were chosen from 12 for a low energy and a wide gap. First the learned potential PET-MAD-S 1.6 quenched them from the melt at about 70 K/ps, with springs to keep hot anions from pairing. r²SCAN then aged each by keeping whichever of over 100 local disturbances lowered it, and r²SCAN+rVV10 relaxed it to zero stress. Plain r²SCAN then relaxed its atoms once more. Each site is a random Zr atom of a cell. The film only relaxes about the defect, and isn't melted or annealed with it, so an impurity that was there during growth may be bonded otherwise. Our plane-wave PAW DFT code relaxed each charge at fixed volume and spin, first in r²SCAN (500 eV) from distorted starts and from the neighbouring charges' structures, and then in HSE06 (450 eV) from the best of those, and at some sites also from the bond that two holes make in the cell with nothing added, at Γ. Spin–orbit coupling and zero-point motion are left out. Charged cells have Kumagai and Oba's correction, and vertical levels that of Gake et al., both in our own code, with the film's dielectric constants from perturbation theory in r²SCAN, at Γ in one to three of its cells. A carrier that is trapped away from the defect gets a point charge of its own, even in a neutral cell. Where such a neutral has one pair and no spin, the defect's point charge is shifted by the dipole of the ions' moves. With a distant carrier the correction is rough, and can be off by more than the error stated below.", "known_error": "In our tests, mostly on vacancies, H and main-group guests in oxides and nitrides, a site's thermodynamic level in HSE06 moved by 0.05 eV in VASP at the same structures (root mean square), by 0.2 in a cell four times as large, and by 0.2 with 60% more starts, which moved a mean of six sites by 0.1. Most hardly moved, and a few by 1 eV or more. Those starts moved HSE06's vertical levels by 0.4 eV, and formation energies in both HSE06 and r²SCAN by 0.2, apart from two sites in Si₃N₄. Where we compared them, HSE06's gaps of such cells lay from about 1.5 eV under measured ones (SiO₂ and AlN) to about 1 over (Nb₂O₅), so whether a level near an edge is in a real film's gap isn't settled.", "check_against_measurements": "In HSE06, eleven vertical levels in amorphous oxides were 0.9 eV from measured absorption, photoemission and detrapping energies (root mean square), which misses our bar of 0.6, though an absorption also has the attraction that these leave out. The error in a change was 1.2 eV, against 2.1 for predicting none. HSE06's thermodynamic levels in two silicate glasses failed against redox potentials in melts: under 80% of pairs were in order, and changes were worse than predicting none. A melt compensates each charge and these cells don't, and the errors follow the defect's charge, by about 1 eV for each unit.", "definitions": "A level is the Fermi level at which two relaxed charges are equal in energy, whatever barrier lies between them. A vertical level keeps the atoms of its first charge, and has no attraction between electron and hole. Each method's edges are its own highest filled and lowest empty levels of the same cell with nothing added. They can be tail states, and they and the film's own traps can lie on the miscoordinated atoms that a fast quench leaves. U is the level at which a charge gains an electron less that at which it loses one. It is given only at sites where every carrier is on or beside the defect, and the spin on the Cu changes in both steps with no bond between anions made or broken, so its mean needn't be the difference of the mean levels. A carrier counts as spread if under about half of it lies in a sphere of 15 atoms' volume. So small a cell can't hold a shallow, hydrogen-like state. A state with no unpaired electron is spin-restricted. Some vertical levels' final states were also tried with two unpaired electrons, of parallel or opposed spins, and the lowest that is on or beside the defect counts. Each method has its own state of each charge, which is the lowest that it found before any correction, except that one with a spread carrier has to be 0.7 eV lower to count, and one with a carrier trapped elsewhere 0.5 eV. Charges that weren't tried can be lower, as the film itself can trap further carriers. A bond is any contact within 0.45 Å of the covalent radii's sum that no third atom bridges at over 80°. But two cations, or two anions, that have two N or O neighbours in common count as bonded only if they share a filled orbital near the gap. Formation energies have the Fermi level at the method's own valence edge, and exchange atoms with fcc Cu and ω-Zr. They leave out what the glass itself gained, where undoing the defect shows a gain. If the Cu held all the change, its formal valence would be the charge plus 4.", "charges_tried": ["0", "−1", "−2", "−3"], "sites": 6, "levels": [{"charges": "0/−1", "above_valence_edge_in_hse06_ev": null, "below_conduction_edge_in_hse06_ev": null, "above_valence_edge_by_site_in_hse06_ev": [2.29, null, null, null, null, null], "above_valence_edge_in_r2scan_ev": null, "notes_on_hse06": ["At 5 of the 6 sites there is no value, as at charge 0 two holes may do better in the bond that they make in the cell with nothing added, which the search didn't settle.", "At 1 of the 6 sites a carrier lies mainly on the film's atoms beyond the defect's first neighbours at charge 0, in a trap that the film has anyway or that the defect made."]}, {"charges": "−1/−2", "above_valence_edge_in_hse06_ev": {"mean": 1.41, "standard_deviation": 0.28, "sites": 6}, "below_conduction_edge_in_hse06_ev": {"mean": 3.8, "standard_deviation": 0.23, "sites": 6}, "above_valence_edge_by_site_in_hse06_ev": [1.18, 1.67, 1.15, 1.21, 1.82, 1.43], "above_valence_edge_in_r2scan_ev": {"mean": 1.19, "standard_deviation": 0.27, "sites": 6}, "notes_on_hse06": ["At 1 of the 6 sites the spin changes on the atoms beside the Cu, and hardly on the Cu itself."]}, {"charges": "−2/−3", "above_valence_edge_in_hse06_ev": {"mean": 3.57, "standard_deviation": 0.2, "sites": 6}, "below_conduction_edge_in_hse06_ev": {"mean": 1.64, "standard_deviation": 0.16, "sites": 6}, "above_valence_edge_by_site_in_hse06_ev": [3.4, 3.91, 3.63, 3.34, 3.65, 3.5], "above_valence_edge_in_r2scan_ev": {"mean": 2.67, "standard_deviation": 0.22, "sites": 6}}, {"charges": "0/−2", "above_valence_edge_in_hse06_ev": null, "below_conduction_edge_in_hse06_ev": null, "above_valence_edge_by_site_in_hse06_ev": [1.74, null, null, null, null, null], "above_valence_edge_in_r2scan_ev": null, "notes_on_hse06": ["At 5 of the 6 sites there is no value, as at charge 0 two holes may do better in the bond that they make in the cell with nothing added, which the search didn't settle.", "At 1 of the 6 sites a carrier lies mainly on the film's atoms beyond the defect's first neighbours at charge 0, in a trap that the film has anyway or that the defect made."]}], "vertical_levels": [{"from_charge": "−1", "to_charge": "0", "above_valence_edge_in_hse06_ev": {"mean": 0.22, "sites": 1}, "below_conduction_edge_in_hse06_ev": {"mean": 5.02, "sites": 1}, "above_valence_edge_by_site_in_hse06_ev": [null, null, null, null, null, 0.22], "notes_on_hse06": ["At 5 of the 6 sites there is no value, as a carrier lay away from the defect, the orbital nearest the gap wasn't the defect's, the changed state wasn't found on it, a calculation failed, or a relaxed state is in doubt. Any mean leaves such sites out."]}, {"from_charge": "−1", "to_charge": "−2", "above_valence_edge_in_hse06_ev": {"mean": 2.7, "standard_deviation": 0.35, "sites": 6}, "below_conduction_edge_in_hse06_ev": {"mean": 2.51, "standard_deviation": 0.31, "sites": 6}, "above_valence_edge_by_site_in_hse06_ev": [2.46, 2.77, 2.34, 2.4, 3.14, 3.09]}, {"from_charge": "−2", "to_charge": "−1", "above_valence_edge_in_hse06_ev": {"mean": 0.38, "standard_deviation": 0.22, "sites": 6}, "below_conduction_edge_in_hse06_ev": {"mean": 4.83, "standard_deviation": 0.17, "sites": 6}, "above_valence_edge_by_site_in_hse06_ev": [0.25, 0.68, 0.16, 0.23, 0.63, 0.34]}, {"from_charge": "−2", "to_charge": "−3", "above_valence_edge_in_hse06_ev": {"mean": 4.93, "standard_deviation": 0.21, "sites": 6}, "below_conduction_edge_in_hse06_ev": {"mean": 0.28, "standard_deviation": 0.16, "sites": 6}, "above_valence_edge_by_site_in_hse06_ev": [4.82, 5.08, 4.71, 4.73, 5.24, 4.98]}, {"from_charge": "−3", "to_charge": "−2", "above_valence_edge_in_hse06_ev": {"mean": 2.13, "standard_deviation": 0.26, "sites": 6}, "below_conduction_edge_in_hse06_ev": {"mean": 3.07, "standard_deviation": 0.2, "sites": 6}, "above_valence_edge_by_site_in_hse06_ev": [2.23, 2.61, 1.93, 1.97, 2.11, 1.95]}], "u_by_charge_in_hse06_ev": {"−2": {"mean": 2.15, "standard_deviation": 0.24, "sites": 5}}, "states_in_hse06": [{"charge": "0", "sites_by_where_its_carriers_lie": null, "sites_where_it_is_the_lowest_of_the_charges_tried_somewhere_in_the_gap": 1, "sites_where_the_lowest_charge_is_unknown_as_one_has_no_energy": 5, "sites_by_unpaired_electrons": null, "sites_by_element_with_most_spin": null, "sites_with_a_new_bond_between_anions": null, "spin_on_the_added_Cu_where_the_state_has_unpaired_electrons": null, "bonds_of_the_added_Cu": null, "formation_energy_in_r2scan_ev": null}, {"charge": "−1", "sites_by_where_its_carriers_lie": {"on or beside the defect": 6}, "sites_where_it_is_the_lowest_of_the_charges_tried_somewhere_in_the_gap": 0, "sites_where_the_lowest_charge_is_unknown_as_one_has_no_energy": 5, "sites_by_unpaired_electrons": {"2": 4, "0": 2}, "sites_by_element_with_most_spin": {"Cu": 4}, "spin_on_the_added_Cu_where_the_state_has_unpaired_electrons": {"mean": 0.97, "standard_deviation": 0.13, "sites": 4}, "bonds_of_the_added_Cu": {"O": {"mean_number": 4.8, "mean_length_angstrom": 1.94}}, "formation_energy_in_r2scan_ev": {"mean": 11.47, "standard_deviation": 0.33, "sites": 6}}, {"charge": "−2", "sites_by_where_its_carriers_lie": {"on or beside the defect": 6}, "sites_where_it_is_the_lowest_of_the_charges_tried_somewhere_in_the_gap": 1, "sites_where_the_lowest_charge_is_unknown_as_one_has_no_energy": 5, "sites_by_unpaired_electrons": {"1": 6}, "sites_by_element_with_most_spin": {"Cu": 6}, "spin_on_the_added_Cu_where_the_state_has_unpaired_electrons": {"mean": 0.74, "standard_deviation": 0.02, "sites": 6}, "bonds_of_the_added_Cu": {"O": {"mean_number": 4.5, "mean_length_angstrom": 2.01}}, "formation_energy_in_r2scan_ev": {"mean": 12.66, "standard_deviation": 0.52, "sites": 6}}, {"charge": "−3", "sites_by_where_its_carriers_lie": {"on or beside the defect": 6}, "sites_where_it_is_the_lowest_of_the_charges_tried_somewhere_in_the_gap": 1, "sites_where_the_lowest_charge_is_unknown_as_one_has_no_energy": 5, "sites_by_unpaired_electrons": {"0": 6}, "bonds_of_the_added_Cu": {"O": {"mean_number": 3.5, "mean_length_angstrom": 2.07}}, "formation_energy_in_r2scan_ev": {"mean": 15.33, "standard_deviation": 0.62, "sites": 6}}], "film": {"cells": 6, "atoms_in_a_cell": {"O": 72, "Zr": 36}, "atoms_of_all_its_cells_by_number_of_bonds_in_r2scan": {"O": {"2": 12, "3": 262, "4": 156, "5": 2}, "Zr": {"5": 6, "6": 79, "7": 109, "8": 21, "9": 1}}, "density_in_r2scan_rvv10_g_per_cm3": 5.51, "static_dielectric_constant_in_r2scan": 21.55, "electronic_dielectric_constant_in_r2scan": 4.72, "gap_in_hse06_ev": 5.21, "gap_in_r2scan_ev": 4.05, "cells_found_to_trap_one_hole_stably_with_nothing_added_in_hse06": "6 of 6", "level_of_that_hole_above_valence_edge_in_hse06_ev": {"mean": 0.97, "standard_deviation": 0.06, "sites": 6}, "cells_found_to_trap_one_electron_stably_with_nothing_added_in_hse06": "6 of 6", "level_of_that_electron_above_valence_edge_in_hse06_ev": {"mean": 4.61, "standard_deviation": 0.12, "sites": 6}}, "run_times": ["a batch of r²SCAN relaxations in our DFT code, 119 runs (108 atoms): 10 to 900 s each on 16 vCPUs (AMD EPYC, Intel Xeon).", "a batch of HSE06 relaxations in our DFT code, 46 runs (108 atoms): 39 to 2,333 s each on 16 vCPUs (AMD EPYC, Intel Xeon).", "a batch of HSE06 single points in our DFT code, 6 runs (108 atoms): 297 to 651 s each on 16 vCPUs (AMD EPYC).", "a further HSE06 relaxation in our DFT code, 3 runs (108 atoms): 124 to 367 s each on 16 vCPUs (Intel Xeon).", "a further HSE06 relaxation in our DFT code, 2 runs (108 atoms): 227 to 973 s each on 8 vCPUs (Intel Xeon).", "a further r²SCAN relaxation in our DFT code, 2 runs (108 atoms): 61 to 335 s each on 16 vCPUs (Intel Xeon).", "a further HSE06 single point in our DFT code, 2 runs (108 atoms): 211 to 246 s each on 8 vCPUs (Intel Xeon).", "a further HSE06 single point in our DFT code (108 atoms): 352 s on 16 vCPUs (Intel Xeon)."]}